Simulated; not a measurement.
{"formula": "Cs2KAlH6", "space_group": "Fm-3m", "property": "relaxed structure and formation energy", "method": {"name": "r²SCAN", "program": "dft", "known_error": "On compounds other than oxides and halides in our tests, it missed measured formation enthalpies by 0.06 eV per atom and volumes by 1.6% on average. Its competing phases and elements may have used any of our builds. Put on one zero, their energies agreed within 0.13 meV per atom in nine of ten, but about one magnetic run in fifty ended in another state."}, "notes": ["A learned potential took the relaxation's first steps, and DFT finished it. No distortion of lower symmetry was looked for, except any that an order of spins or orbitals brings, so the crystal may be unstable against one.", "The hull is built from a list of measured and predicted phases of these elements, in the same method. Most of those were relaxed by a learned potential and then loosely by DFT, which in a few left the potential's cell as it was.", "The formation energy leaves out zero-point energy, which matters with so much hydrogen.", "The formation energy is relative to bcc Cs, bcc K, fcc Al and H₂ molecules.", "Our list of phases has no other structure of this formula, so none was compared.", "The gap in r²SCAN is typically 20 to 30% too narrow, by our tests."], "values": {"formation_energy_eV_per_atom": -0.347, "energy_above_hull_meV_per_atom": 0, "cohesive_energy_eV_per_atom": 2.33, "band_gap_eV": 3.5, "gap_is_direct": false, "least_direct_gap_eV": 3.91, "density_g_per_cm3": 3.25, "volume_Å3_per_atom": 17.28, "magnetic_order": "none", "dimensions_of_bonding": 3, "is_polar": false, "nearest_neighbours_Å": {"Al–H": 1.78, "K–H": 2.64, "Cs–H": 3.16}, "neighbours": {"Cs": "12 H at 3.16 Å [distorted CsH₁₂ cuboctahedron]", "K": "6 H at 2.64 Å [KH₆ octahedron]", "Al": "6 H at 1.78 Å [AlH₆ octahedron]", "H": "1 Al at 1.78 Å, 1 K at 2.64 Å and 4 Cs at 3.16 Å"}, "shortest_distances_of_other_pairs_Å": {"Cs–K": 3.83, "Cs–Al": 3.83}, "lowest_mixture_of_other_formulas": [{"formula": "Cs2AlH5", "space_group": "Pmn2_1", "share_of_atoms": 0.8, "formation_energy_eV_per_atom": -0.328, "structure_is_by_analogy": true}, {"formula": "KH", "space_group": "Fm-3m", "share_of_atoms": 0.2, "formation_energy_eV_per_atom": -0.292, "structure_is_from": "the Materials Project"}], "energy_above_that_mixture_meV_per_atom": -26}, "structure": {"cell": {"a": 8.842}, "sites": [["Cs", "8c", 0.25, 0.25, 0.25], ["K", "4a", 0, 0, 0], ["Al", "4b", 0.5, 0.5, 0.5], ["H", "24e", 0.299, 0, 0]], "relaxed_in": "r²SCAN", "before_relaxation": {"source": "a calculated one from the Alexandria database", "space_group": "Fm-3m", "cell": {"a": 8.825}, "sites": [["Cs", "8c", 0.25, 0.25, 0.25], ["K", "4a", 0, 0, 0], ["Al", "4b", 0.5, 0.5, 0.5], ["H", "24e", 0.2975, 0, 0]]}}, "notes_on_the_results": {"notes": ["The relaxed crystal is itself among the listed phases, one from Alexandria.", "No moments survive from a start with parallel spins.", "The band gap is indirect, from W to Γ. The least direct gap lies at Γ."]}, "run_times": {"relaxation_and_ground_state": ["The learned potential PET-MAD, first guess at the structure, which DFT may not use (10 atoms): 10 s on 4 vCPUs (AMD EPYC).", "r²SCAN single point, 2 runs (10 atoms): 5 s (4×4×4 k-mesh, spin-polarised) and 8 s (6×6×6 k-mesh) on 4 vCPUs (Intel Xeon).", "r²SCAN relaxation (10 atoms, 4×4×4 k-mesh, 5 steps): 9 s on 4 vCPUs (Intel Xeon).", "r²SCAN single point with band energies, 2 runs (10 atoms, 4×4×4 k-mesh): 6 s (bands at 33 k-points) and 7 s (bands at 25 k-points) on 4 vCPUs (Intel Xeon).", "Together these used 3.0 vCPU-minutes."]}}